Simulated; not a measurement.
{"formula": "Na6MgH8", "space_group": "Fm-3m", "property": "relaxed structure and formation energy", "method": {"name": "r²SCAN", "program": "dft", "known_error": "On compounds other than oxides and halides in our tests, it missed measured formation enthalpies by 0.06 eV per atom and volumes by 1.6% on average. Its competing phases and elements may have used any of our builds. Put on one zero, their energies agreed within 0.13 meV per atom in nine of ten, but about one magnetic run in fifty ended in another state."}, "notes": ["A learned potential took the relaxation's first steps, and DFT finished it. No distortion of lower symmetry was looked for, except any that an order of spins or orbitals brings, so the crystal may be unstable against one.", "The hull is built from a list of measured and predicted phases of these elements, in the same method. Most of those were relaxed by a learned potential and then loosely by DFT, which in a few left the potential's cell as it was.", "The formation energy leaves out zero-point energy, which matters with so much hydrogen.", "A label such as H1 counts that element's sites, in the structure's order.", "The formation energy is relative to bcc Na, hcp Mg and H₂ molecules.", "Our list of phases has no other structure of this formula, so none was compared.", "The gap in r²SCAN is typically 20 to 30% too narrow, by our tests."], "values": {"formation_energy_eV_per_atom": -0.287, "energy_above_hull_meV_per_atom": 5, "cohesive_energy_eV_per_atom": 2.08, "band_gap_eV": 4.09, "gap_is_direct": false, "least_direct_gap_eV": 4.27, "density_g_per_cm3": 1.36, "volume_Å3_per_atom": 13.85, "magnetic_order": "none", "dimensions_of_bonding": 3, "is_polar": false, "nearest_neighbours_Å": {"Mg–H": 2.01, "Na–H": 2.35}, "neighbours": {"Na": "6 H (2 at 2.35 and 4 at 2.38 Å) [NaH₆ octahedron, angles 73 to 107°]", "Mg": "6 H at 2.01 Å [MgH₆ octahedron]", "H1": "6 Na at 2.35 Å", "H2": "1 Mg at 2.01 Å and 4 Na at 2.38 Å"}, "shortest_distances_of_other_pairs_Å": {"Na–Na": 3.32, "Na–Mg": 3.32}, "lowest_mixture_of_other_formulas": [{"formula": "NaH", "space_group": "Fm-3m", "share_of_atoms": 0.667, "formation_energy_eV_per_atom": -0.288, "structure_is_from": "the Materials Project"}, {"formula": "NaMgH3", "space_group": "Pnma", "share_of_atoms": 0.333, "formation_energy_eV_per_atom": -0.299, "structure_is_from": "the Materials Project"}], "energy_above_that_mixture_meV_per_atom": 5}, "structure": {"cell": {"a": 9.401}, "sites": [["Na", "24d", 0, 0.25, 0.25], ["Mg", "4a", 0, 0, 0], ["H", "8c", 0.25, 0.25, 0.25], ["H", "24e", 0.2136, 0, 0]], "relaxed_in": "r²SCAN", "before_relaxation": {"source": "a calculated one, made by putting other elements into a structure from the Materials Project or the Crystallography Open Database and relaxing it with the learned potential PET-OMat", "space_group": "Fm-3m", "cell": {"a": 9.485}, "sites": [["Na", "24d", 0, 0.25, 0.25], ["Mg", "4a", 0, 0, 0], ["H", "8c", 0.25, 0.25, 0.25], ["H", "24e", 0.2135, 0, 0]]}}, "notes_on_the_results": {"notes": ["Through its 6 H, Na shares edges with 8 Na and 2 Mg, and corners with 6 Na (Na–H–Na 163 to 180°). Through its 6 H, Mg shares edges with 12 Na.", "No moments survive from a start with parallel spins.", "The band gap is indirect, from X to Γ. The least direct gap lies at Γ."]}, "run_times": {"relaxation_and_ground_state": ["The learned potential PET-MAD, first guess at the structure, which DFT may not use (15 atoms): 14 s on 4 vCPUs (AMD EPYC).", "r²SCAN single point, 2 runs (15 atoms): 8 s (4×4×4 k-mesh, spin-polarised) and 9 s (6×6×6 k-mesh) on 4 vCPUs.", "r²SCAN relaxation (15 atoms, 4×4×4 k-mesh, 5 steps): 10 s on 4 vCPUs (Intel Xeon).", "r²SCAN single point with band energies, 3 runs (15 atoms, 4×4×4 k-mesh): from 4 s (bands at 6 k-points) to 9 s (bands at 32 k-points) on 4 vCPUs (AMD EPYC), summing to 18 s.", "Together these used 3.9 vCPU-minutes."]}}